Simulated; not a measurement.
{"formula": "BaLaB12", "space_group": "Fm-3m", "property": "plasma frequency and Fermi velocity", "method": {"name": "r²SCAN", "program": "The DFT code and BoltzTraP2 26.3.1", "known_error": "In our tests on 28 metals, its plasma frequencies missed the measured ones by 13% in the median and were mostly too high, most of all in the magnets Fe and FeSn, at 1.7 and 2.6 times the measured."}, "notes": ["BoltzTraP2 interpolated the bands from 145 irreducible k-points. The sums over the Fermi surface are at 300 K, without spin–orbit coupling. The plasma frequency is Drude's, unscreened. All electrons are taken to have one mean free path λ, which isn't calculated. Correlations that make electrons heavier are left out."], "values": {"plasma_frequency_eV": 4.04, "rms_fermi_velocity_1e5_m_per_s": 9.18, "resistivity_times_mean_free_path_1e-16_ohm_m2": 28.0}, "structure": {"cell": {"a": 8.408}, "sites": [["Ba", "4a", 0, 0, 0], ["La", "4b", 0.5, 0.5, 0.5], ["B", "48g", 0.1012, 0.25, 0.25]], "relaxed_in": "r²SCAN", "starting_structure": "a calculated one from the Alexandria database"}, "ground_state": {"method": "r²SCAN", "program": "dft", "energy_above_hull_meV_per_atom": 1, "magnetic_order": "none"}, "notes_on_the_results": {"notes": ["On their own k-mesh, these sums have 0.079 states per eV and atom at the Fermi level."]}, "run_times": {"this_property": ["r²SCAN single point with band energies, 2 runs (14 atoms, 7×7×7 k-mesh): 8 s (bands at 29 k-points) and 9 s (bands at 56 k-points) on 4 vCPUs (AMD EPYC).", "r²SCAN single point with band energies, 3 runs (14 atoms, 7×7×7 k-mesh): from 5 s (bands at 145 k-points) to 11 s (bands at 320 k-points) on 16 vCPUs, summing to 26 s.", "BoltzTraP2, band interpolation and Boltzmann transport, 3 runs (14 atoms, 2 bands): from 6 s (29 irreducible k-points) to 8 s (56 irreducible k-points) on 4 vCPUs (AMD EPYC), summing to 21 s.", "Together these used 9.5 vCPU-minutes."]}}